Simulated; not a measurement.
{"formula": "BaWN3", "space_group": "P1", "property": "electric field gradients and quadrupole couplings", "method": {"name": "r²SCAN", "program": "dft", "known_error": "In our tests on 74 crystals, 83 quadrupole couplings of various elements lay typically 10% from the measured ones, and within 25% four times in five, though small ones can be far off."}, "notes": ["The gradients are for atoms at rest. Vzz is the tensor's principal value of largest size. A coupling is the size of eQVzz/h, for the isotope's tabulated quadrupole moment Q (Stone, IAEA, INDC(NDS)-0833, 2021). A site's number counts its element's sites in the structure's order.", "Spin–orbit coupling is left out, which can move the gradients at and beside W. In our tests it moved some heavy elements' by next to nothing, and Bi's in Bi₂Se₃ by over half.", "We haven't compared a gradient at W1 and W2 with measurement, so the known error doesn't cover it.", "The remaining notes are on the crystal's structure and ground state.", "The gap in r²SCAN is typically 20 to 30% too narrow, by our tests."], "caution": "Some of these results are doubtful; see the notes after them.", "values": {"sites": {"Ba1": {"Vzz_1e21_V_per_m2": -11.7, "asymmetry": 0.79, "isotope": "137Ba", "quadrupole_coupling_size_MHz": 66.6, "highest_NQR_line_MHz": 36.6}, "Ba2": {"Vzz_1e21_V_per_m2": -9.5, "asymmetry": 0.05, "isotope": "137Ba", "quadrupole_coupling_size_MHz": 54.2, "highest_NQR_line_MHz": 27.1}, "W1": {"Vzz_1e21_V_per_m2": -26.9, "asymmetry": 0.27}, "W2": {"Vzz_1e21_V_per_m2": -32.5, "asymmetry": 0.28}, "N1": {"Vzz_1e21_V_per_m2": 3.39, "asymmetry": 0.44, "Vzz_axis": "at 88° to its shortest bond (to W)", "isotope": "14N", "quadrupole_coupling_size_MHz": 1.67, "highest_NQR_line_MHz": 1.44}, "N2": {"Vzz_1e21_V_per_m2": 2.37, "asymmetry": 0.98, "isotope": "14N", "quadrupole_coupling_size_MHz": 1.17, "highest_NQR_line_MHz": 1.17}, "N3": {"Vzz_1e21_V_per_m2": 2.25, "asymmetry": 0.76, "Vzz_axis": "at 86° to its shortest bond (to W)", "isotope": "14N", "quadrupole_coupling_size_MHz": 1.11, "highest_NQR_line_MHz": 1.04}, "N4": {"Vzz_1e21_V_per_m2": 2.72, "asymmetry": 0.8, "Vzz_axis": "at 90° to its shortest bond (to W)", "isotope": "14N", "quadrupole_coupling_size_MHz": 1.34, "highest_NQR_line_MHz": 1.28}, "N5": {"Vzz_1e21_V_per_m2": 9.57, "asymmetry": 0.37, "Vzz_axis": "towards a neighbouring N", "isotope": "14N", "quadrupole_coupling_size_MHz": 4.73, "highest_NQR_line_MHz": 3.99}, "N6": {"Vzz_1e21_V_per_m2": 7.4, "asymmetry": 0.56, "Vzz_axis": "towards a neighbouring N", "isotope": "14N", "quadrupole_coupling_size_MHz": 3.66, "highest_NQR_line_MHz": 3.26}}}, "structure": {"cell": {"a": 3.722, "b": 6.61, "c": 6.881, "alpha": 111.93, "beta": 95.76, "gamma": 91.08}, "sites": [["Ba", "1a", 0, 0, 0], ["Ba", "1a", 0.0499, 0.5378, 0.4755], ["W", "1a", 0.4686, 0.5105, 0.9917], ["W", "1a", 0.5409, 0.0359, 0.4859], ["N", "1a", 0.0641, 0.0992, 0.4343], ["N", "1a", 0.505, 0.3424, 0.1423], ["N", "1a", 0.5158, 0.8004, 0.1824], ["N", "1a", 0.5461, 0.8783, 0.6452], ["N", "1a", 0.6443, 0.3697, 0.6987], ["N", "1a", 0.942, 0.4842, 0.8613]], "relaxed_in": "r²SCAN", "starting_structure": "a calculated one from the Alexandria database"}, "ground_state": {"method": "r²SCAN", "program": "dft", "energy_above_hull_meV_per_atom": 45, "magnetic_order": "none"}, "notes_on_the_results": {"notes": ["By Löwdin's projections, N1's p orbital along the axis of Vzz holds 1.27 electrons, and the two across it 1.44 each on average; N5's p orbital along the axis of Vzz holds 1.04 electrons, and the two across it 1.48 each on average; N6's p orbital along the axis of Vzz holds 1.10 electrons, and the two across it 1.46 each on average. These counts move charge from anions to cations, so they compare only between sites with like neighbours, and to about 0.03 electron. In our tests such counts followed large changes of a gradient, but not always those of about 10%.", "Where the asymmetry is near 1, Vzz's sign and axis say little.", "The remaining notes are on the crystal's structure and ground state.", "Another structure of this formula, one from the Materials Project in space group P2_1/c, lies 8 meV per atom below the crystal."]}, "run_times": {"this_property": ["r²SCAN single point with electric field gradients (10 atoms, 250 k-points): 16 s on 16 vCPUs (Intel Xeon).", "r²SCAN single point (10 atoms, 250 k-points): 20 s on 16 vCPUs (Intel Xeon).", "Together these used 9.6 vCPU-minutes."]}}